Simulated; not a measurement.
{"material": "Pnma LaYO₃(100) on Fm-3m Ag(110)", "what": "A dielectric film's permittivity, and the inverse capacitance of its ideal interface, calculated in r²SCAN+rVV10", "check_against_measurements": "The interface capacitance from this method failed its check against measurements, so it is only an ideal, abrupt interface's and shouldn't be taken for a real device's. On six measured capacitors it did worse than guessing, being about 60 m²/F too low for two of amorphous Al₂O₃, for which sapphire stood in, and from 7 too low to 9 too high for the others. The permittivities were far better than guessing, but also missed the bars that were set beforehand: the static one through a few crystals with soft modes, and the electronic one narrowly.", "cell": {"method": "Both lattices are from r²SCAN+rVV10 in VASP, and the electrode is strained to fit the film. This is the pair's smallest fit, whose faces needn't be those that would grow. The learned potential PET-MAD, with D3's dispersion, relaxed 32 placings and chose the endings and how the two lie. r²SCAN+rVV10 in our DFT code then relaxed the stack to 0.01 eV/Å, within any symmetry that it nearly had, and with the electrode's last 3 Å held where that potential left it. The DFT runs have no spin. It wasn't searched for unstable modes, and nothing tests whether the two would react.", "film": {"bulk_lattice_lengths_A": [6.075, 8.487, 5.868], "atoms": 80, "thickness_between_outer_atoms_A": 22.8, "plane_at_the_interface_before_relaxing": "2 O"}, "electrode": {"bulk_lattice_lengths_A": [4.083, 4.083, 4.083], "atoms": 28, "thickness_between_outer_atoms_A": 8.3, "plane_at_the_interface_before_relaxing": "4 Ag", "strain_in_the_plane": "+3.9% and +1.6%"}, "shortest_distance_across": "2.21 Å, from the electrode's Ag to the film's O"}, "definitions": "The permittivity is along the film's normal. For a film of thickness t, 1/C per area is t/(ε ε₀) plus this one interface's inverse capacitance, and a capacitor's other interface adds its own. t counts from where the film would begin if all its atoms had the density of its middle, and each Å by which that plane is moved into the film adds 11.29/ε m²/F. A negative value only means that the film acts thinner than t. The added oxide thickness is the same quantity in Å of SiO₂. The electrode's imperfect screening is included. A small part of that, the Fermi level's rise within its bands, was worked out from its levels outside the program. Here t counts from 1.41 Å above the electrode's highest atom. Our DFT code's own output counts t from the input's dielectric_boundary, midway between the two sides, and lacks that small part, so it prints another value.", "with_relaxed_ions": {"method": "r²SCAN+rVV10, on 5×3 k-points with 0.15 eV of Gaussian smearing. A charged sheet over the film draws in 3×10¹² electrons per cm², and the values come from a straight line through the potential's change in the film. The ions relax in its field, at 0 K, with the film free along its normal and in shear but clamped in its plane. Constant forces cancel those that the first relaxation left.", "program": "Our DFT code (PAW, 500 eV)", "known_error": "The permittivity was a median of 4% from measurements at room temperature, on 39 crystals, but four of the five measured above 30 came out 18 to 110% too high. The inverse capacitance failed its check, and in trials on about 40 stacks a thicker film, a tighter relaxation or an electrode's finer k-mesh moved it by up to 0.8 m²/F, but for one that then fell into another structure.", "warnings": ["Some of these results are doubtful; see the notes after them."], "errors_from_the_lines_bend_and_any_leak_alone": {"permittivity": 1.0, "inverse_capacitance_m2_per_F": 0.3}, "static_permittivity": 27.2, "inverse_interface_capacitance_m2_per_F": 1.3, "added_oxide_thickness_A": 0.4, "notes_on_the_results": {"warnings": ["The gate stack's results may be inaccurate because the permittivity varies by 5.4% near the middle of the film. Use a thicker film of one material."]}}, "with_frozen_ions": {"method": "r²SCAN+rVV10, on 5×3 k-points with 0.15 eV of Gaussian smearing. A charged sheet over the film draws in 3×10¹² electrons per cm², and the values come from a straight line through the potential's change in the film. The ions are frozen.", "program": "Our DFT code (PAW, 500 eV)", "known_error": "The permittivity was 5% too high on average, against 36 measured crystals. This inverse capacitance wasn't compared with measurements. A k-mesh twice as fine moved it by up to 0.3 m²/F on ten electrodes. VASP repeated it within 0.5 on five of the six stacks that had a value in both codes.", "errors_from_the_lines_bend_and_any_leak_alone": {"permittivity": 0.006, "inverse_capacitance_m2_per_F": 0.04}, "electronic_permittivity": 4.32, "inverse_interface_capacitance_m2_per_F": 1.4, "added_oxide_thickness_A": 0.5}, "bulk_crystal": {"method": "The dielectric response of the film's bulk crystal in r²SCAN+rVV10, along the film's normal, at 0 K and in a fixed cell", "program": "our DFT code", "known_error": "Against measurements, the electronic value was 5% too high on average (41 crystals). The static one was a median of 5% off (43), but up to 60% too high where a mode is soft, and over three times too high in rutile.", "warnings": ["Some of these results are doubtful; see the notes after them."], "pressure_at_this_lattice_GPa": 0.1, "static_permittivity": 27.6, "electronic_permittivity": 4.32, "notes_on_the_results": {"warnings": ["The static dielectric tensor may be off by 0.3% because a polar mode is soft. Rerun with .accuracy('high') and without any SCF tolerance, then compare the two tensors."]}}, "structure": {"about": "As relaxed above. The first 80 atoms are the film's.", "cell_in_the_plane_A": [[5.868, 0.0], [0.0, 8.487]], "symbols": "O O O La Y Y La O O O O O O La Y Y La O O O O O O La Y Y La O O O O O O La Y Y La O O O O O O La Y Y La O O O O O O La Y Y La O O O O O O La Y Y La O O O O O O La Y Y La O O O Ag Ag Ag Ag Ag Ag Ag Ag Ag Ag Ag Ag Ag Ag Ag Ag Ag Ag Ag Ag Ag Ag Ag Ag Ag Ag Ag Ag", "positions_A": "5.08 4.09 39.22; 5.08 0.15 39.22; 2.25 2.12 38.80; 5.77 6.36 38.55; 3.06 0.10 38.39; 3.06 4.14 38.39; 0.02 2.12 38.28; 3.50 6.36 38.23; 1.24 4.86 37.21; 1.24 7.87 37.21; 3.97 3.71 36.52; 3.97 0.53 36.52; 0.74 2.12 35.83; 2.76 6.36 35.75; -0.01 0.02 35.43; -0.01 4.22 35.43; 2.99 2.12 35.07; 5.11 6.36 35.22; 1.74 4.84 34.19; 1.74 7.89 34.19; 4.72 3.66 33.56; 4.72 0.58 33.56; 2.15 2.12 32.73; 0.09 6.36 32.72; 2.92 -0.01 32.37; 2.92 4.25 32.37; 5.75 2.12 32.07; 3.69 6.36 32.03; 1.11 4.84 31.19; 1.11 7.88 31.19; 4.04 3.65 30.51; 4.04 0.59 30.51; 0.74 2.12 29.70; 2.82 6.36 29.64; -0.02 -0.01 29.34; -0.02 4.25 29.34; 3.00 2.12 29.03; 5.08 6.36 28.97; 1.79 4.83 28.16; 1.79 7.90 28.16; 4.72 3.66 27.48; 4.72 0.58 27.48; 2.15 2.12 26.66; 0.07 6.36 26.60; 2.91 0.00 26.30; 2.91 4.24 26.30; 5.75 2.12 26.00; 3.67 6.36 25.93; 1.10 4.83 25.12; 1.10 7.90 25.12; 4.04 3.65 24.44; 4.04 0.59 24.44; 0.74 2.12 23.61; 2.81 6.36 23.56; -0.02 0.00 23.26; -0.02 4.24 23.26; 3.01 2.12 22.94; 5.08 6.36 22.90; 1.78 4.82 22.08; 1.78 7.90 22.08; 4.68 3.66 21.43; 4.68 0.58 21.43; 2.16 2.12 20.52; 0.04 6.36 20.55; 2.91 0.00 20.21; 2.91 4.24 20.21; 5.71 2.12 19.91; 3.64 6.36 19.84; 1.04 4.78 19.10; 1.04 7.95 19.10; 4.12 3.62 18.39; 4.12 0.62 18.39; 0.65 2.12 17.52; 2.93 6.36 17.45; 0.06 8.42 17.24; 0.06 4.31 17.24; 2.87 2.12 16.96; 5.15 6.36 16.99; 2.10 4.43 16.39; 2.10 8.30 16.39; 1.44 4.24 6.00; 2.91 2.12 7.24; 1.45 4.24 8.74; 2.93 2.12 10.12; 1.48 4.23 11.53; 2.99 2.12 13.00; 1.54 4.29 14.25; 1.44 8.49 6.00; 2.91 6.36 7.24; 1.45 8.49 8.74; 2.93 6.36 10.10; 1.48 0.01 11.53; 3.00 6.36 12.92; 1.54 8.44 14.25; 4.38 4.24 6.00; 5.85 2.12 7.24; 4.39 4.24 8.74; 5.86 2.12 10.14; 4.42 4.23 11.50; 0.05 2.12 13.06; 4.46 4.24 14.24; 4.38 8.49 6.00; 5.85 6.36 7.24; 4.39 8.49 8.74; 5.86 6.36 10.11; 4.42 0.01 11.50; 0.03 6.36 12.97; 4.46 0.01 14.24"}, "run_times": ["structure search with the learned potential PET-MAD and D3 (108 atoms): 302 s on 16 vCPUs (AMD EPYC).", "r²SCAN+rVV10 relaxation of the stack in our DFT code (108 atoms): 265 s on 16 vCPUs (AMD EPYC).", "r²SCAN+rVV10 gating of the stack with frozen ions in our DFT code (108 atoms): 534 s on 16 vCPUs (AMD EPYC).", "r²SCAN+rVV10 gating of the stack with relaxed ions in our DFT code (108 atoms): 1,504 s on 32 vCPUs (AMD EPYC).", "r²SCAN+rVV10 dielectric response of the bulk crystal in our DFT code (20 atoms): 136 s on 16 vCPUs (AMD EPYC)."]}